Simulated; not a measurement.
{"formula": "MgSiO3", "space_group": "R-3", "property": "point defect", "of": {"defect": "interstitial H"}, "method": {"name": "r²SCAN supercell at one k-point, searched from several starting structures in PBEsol, corrected for its size, and set against HSE06's band edges", "program": "VASP 6.6.1, with our DFT code for the band edges and the permittivity, and pydefect 0.10.1 for the correction", "known_error": "Hydrogen's levels were 0.07 eV from measured ones on average in eight semiconductors, though in wide gaps it came out deep where a shallow state is also seen; formation energies were 0.5 eV off for Schottky and Frenkel pairs, nearly all in halides, and a like calculation of neutral oxygen vacancies was 0.8 eV off."}, "notes": ["Charges from +1 to −1 were calculated, in a supercell of 80 atoms whose images lie 9.5 Å apart. There, at one mean-value k-point, away from Γ, VASP relaxed ten defect structures with PBEsol, and then, with r²SCAN, the best at each charge that the defect held. A relaxation stops, often at its first step in the second functional, once it is predicted to gain under 4 meV more in the first or 8 meV in the second, and that gain is counted. One that runs out of steps may have up to 50 meV left. The size correction (after Kumagai and Oba) uses a static permittivity of 9.2 to 9.3 by axis.", "Only its likeliest places were calculated, so a lower one may have been missed. Only the nearest neighbours are listed, so longer bonds may be left out. HSE06 often makes so wide a gap too narrow, by a few tenths of an eV or, in the widest, by over 2 eV, so levels may lie further from one edge or both than is given, and one just inside the true gap may be missed. The edges' error also passes into the formation energies of charged states, and of those with a shallow or localised carrier.", "The remaining notes are on the crystal's structure and ground state.", "The gap in r²SCAN is typically 20 to 30% too narrow, by our tests."], "values": {"host_band_gap_eV": 8.13, "stable_charges": [1, -1], "transition_levels": [{"charges": "+1/-1", "above_valence_band_eV": 5.89, "below_conduction_band_eV": 2.25}], "formation_energy_with_fermi_level_at_valence_band_top_eV": {"+1": -1.88, "0": 4.36, "-1": 9.89}, "formation_energy_with_fermi_level_in_mid_gap_eV": 2.19, "growth_for_these_energies": {"favours_the_defect": "most", "chemical_potentials_from_elements_at_0_K_eV": {"H": -0.71}, "in_equilibrium_with": ["H₂ gas at 1000 K and 1 bar"]}, "capture_of_a_carrier": {"charge_before": -1, "captures": "hole", "zero_phonon_line_eV": 5.53, "relaxation_energy_eV": 2.72, "mean_phonon_energy_meV": 90, "huang_rhys_factor": 30.1, "classical_barrier_to_nonradiative_capture_eV": 0.73, "emission_peak_if_radiative_eV": 2.81, "emission_width_at_300_K_eV": 1.2}}, "structure": {"cell": {"a": 4.731, "c": 13.562}, "sites": [["Mg", "6c", 0, 0, 0.1404], ["Si", "6c", 0, 0, 0.3422], ["O", "18f", 0.0113, 0.3807, 0.9264]], "relaxed_in": "r²SCAN", "starting_structure": "a calculated one from the Materials Project"}, "ground_state": {"method": "r²SCAN", "program": "our DFT code", "energy_above_hull_meV_per_atom": 109, "magnetic_order": "none"}, "notes_on_the_results": {"notes": ["Aligned by the mean electrostatic potential, HSE06's valence-band top lies 0.89 eV below r²SCAN's, and its conduction-band bottom 0.16 eV above r²SCAN's, whose gap is 7.09 eV with the supercell's settings. Unless it is said below, a deep level stays put while those edges move, so its depth changes by that edge's shift.", "The level (+1/−1) takes more than one electron at once (negative U), and there the charge 0 lies 0.35 eV higher.", "At a charge of +1, it has 1 O at 1.00 Å. At a charge of −1, it has 1 Si at 1.48 Å.", "At a charge of −1 the defect can capture a hole from the valence-band top, which frees 5.53 eV. The atoms then move, by 2.8 amu^½ Å in mass-weighted distance, and give 2.72 eV to phonons, so the emission peaks at 2.81 eV. Of that relaxation, 0.49 eV is the correction for the cell's size, mostly for the ions' polarisation beyond it. The motion and its forces are only those within the cell. By the forces that set off that motion, the phonons' mean energy is 90 meV, and so the Huang–Rhys factor is 30. That makes the band 1.17 eV wide at half its height in the cold, and 1.20 eV at 300 K. The two states' parabolas cross 0.73 eV up, which is the classical barrier to capture without light. Any error in HSE06's gap passes into these energies. This capture is at the level (0/−1), 5.53 eV above the valence-band top and 2.60 eV below the conduction-band bottom. That isn't among the levels above, since the state at a charge of 0 misses being stable by 0.35 eV where it comes nearest. In that state, with one unpaired electron and 59% of the atoms' spin on one H, it has 6 O at 2.04 Å and 2 Si at 2.16 Å. Stiff modes rule the phonons' mean energy, so the Huang–Rhys factor is a lower bound. The hole is taken from its band's edge, though by this method it first traps itself in this crystal, by 0.93 eV, which would lower the zero-phonon line by as much. In our tests in GaN, this method's emission peaks were 0.15 to 0.9 eV too low.", "H₂ is taken as no richer than at 1000 K and 1 bar, and all else is at 0 K. Steam and hydrogen's other gaseous compounds are counted only as solids at 0 K, so in a crystal that hydrogen reduces easily the true formation energy is higher. With the Fermi level less than 1.88 eV above the valence-band top its energy is below zero, so it would form until it had pushed the Fermi level back.", "The remaining notes are on the crystal's structure and ground state.", "The crystal lies 109 meV per atom above another structure of this formula, a measured one (COD 1548551) in space group P2_1/c."]}, "run_times": {"this_property": ["Our DFT code, r²SCAN single point (10 atoms, 100 k-points): 5 s on 4 vCPUs (AMD EPYC).", "Our DFT code, HSE06 single point with band energies (10 atoms, 4×4×4 k-mesh, bands at 1 k-point): 11 s on 16 vCPUs (AMD EPYC).", "Our DFT code, r²SCAN single point with band energies (10 atoms, 6×6×6 k-mesh, bands at 4 k-points): 7 s on 4 vCPUs (AMD EPYC).", "Our DFT code, r²SCAN DFPT Γ-point phonons, permittivity and Born charges with their ground state (10 atoms, 100 k-points, further k-points of its own for the field's response): 11 s on 16 vCPUs (AMD EPYC).", "pydefect, finite-size charge corrections, 11 runs: 2 s each on 4 vCPUs (AMD EPYC), summing to 22 s.", "Its runs, timed or not, include those on the perfect crystal, and any on an element, but not those behind its hull of competing phases."]}}